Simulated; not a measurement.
{"formula": "BaAgGa", "space_group": "C2/m", "property": "optical response and colour of a metal", "method": {"name": "r²SCAN", "program": "dft", "known_error": "In our tests on 21 metals, its reflectance near 633 nm missed the measured one by 4 percentage points in the median, but by 19 to 28 in copper, TiN and AuAl₂, and in an earlier test by 38 in VN."}, "notes": ["The spectrum is that of independent particles, without local fields or spin–orbit coupling. The free electrons' damping isn't calculated, but taken as 0.1 eV. The transitions between bands are smeared by 0.1 eV, and their lifetimes, which would smooth peaks and dips, are left out.", "A reflectance is a flat surface's at normal incidence, and the colour is that of its mirror reflection in daylight. They and ε are means over polarisations. The film is free-standing and has that mean ε, and the sunlight is AM1.5G. The sphere is far smaller than the wavelength, and a value for a range is a mean over photon energy.", "r²SCAN puts the filled d bands of Ag too high, so any transitions from them begin too low, in a true metal by some tenths of an eV.", "The lowest plasmon is taken as the first energy at which ε₁ rises through zero with an ε₂ under 2, or under 5 if that zero is sharp. The strongest peak of energy loss can lie far higher. Over 8 eV ε₁ often grazes zero, so the plasmon can be many eV wide, and another zero could have counted. Its energy hasn't been tested against measurement."], "caution": "The crystal's structure or ground state is in some doubt; see the notes after the results.", "structure": {"cell": {"a": 11.099, "b": 4.874, "c": 8.35, "beta": 132.3}, "sites": [["Ba", "4i", 0.229, 0, 0.1738], ["Ag", "4i", 0.3994, 0, 0.686], ["Ga", "4i", 0.0512, 0, 0.4009]], "relaxed_in": "r²SCAN", "starting_structure": "a guess, made by putting other elements into a known structure and scaling its cell"}, "values": {"unscreened_plasma_energy_of_free_electrons_eV": 2.96, "least_unscreened_plasma_energy_over_polarisations_eV": 1.97, "polarisation_of_plasmon_and_onset": "in the direction in which the crystal conducts best", "lowest_plasmon_eV": 8.6, "interband_onset_eV": null, "reflectance_percent": {"450 nm": 47, "550 nm": 47, "633 nm": 52, "650 nm": 52}, "permittivity_at_633_nm": {"ε1": -1.8, "ε2": 14}, "interband_ε2": {"0.5 eV": 36, "0.75 eV": 45, "1 eV": 33, "1.25 eV": 20, "1.5 eV": 18, "2 eV": 13, "3 eV": 9.5, "5 eV": 5.3}, "plasmonic_quality_−ε1/ε2_at_633_nm": 0.13, "colour_CIELAB": {"L*": 75, "a*": 2, "b*": 1, "C*": 2}, "sunlight_absorbed_by_an_opaque_piece_percent": 46, "daylight_through_a_10_nm_film_percent": 34, "width_of_hyperbolic_range_eV": 0.0, "absorption_of_a_small_sphere_in_water_um2_per_um3": {"400 to 700 nm": 22, "700 to 1350 nm": 6.9}, "mean_interband_ε2_from_800_to_2500_nm": 31}, "ground_state": {"method": "r²SCAN", "program": "dft", "energy_above_hull_meV_per_atom": 68, "magnetic_order": "none"}, "notes_on_the_results": {"notes": ["The free electrons' plasma energy is 2.96 eV (3.6 at 10° from a, 3.0 along b and 2.0 nearly perpendicular to the ab plane). The plasmon is given for light polarised in the direction in which the crystal conducts best. With the transitions between bands, the lowest plasmon lies at 8.60 eV, where that polarisation's ε₁ rises through zero and ε₂, with the free electrons' part, is 1.3.", "Up to 8 eV, the mean ε₂ of the transitions between bands has a local peak of 45 at 0.8 eV. For light polarised in the direction in which the crystal conducts best, the ε₂ of the transitions between bands is already over 1 at 0.3 eV, the lowest energy that is looked at, so no onset is given. A clear window, in which it stays under 1 just above the plasmon, is looked for only where the plasmon lies under 5 eV.", "At 633 nm, by axis, ε is −7.5 + 13i along b, −2.8 + 16i at 4° from a and 4.8 + 12i nearly perpendicular to the ab plane. Depending on the polarisation, the reflectance runs from 40 to 61%, a contrast of 21 points.", "The absorption of a small sphere of it in water has no strong, clear peak between 0.5 and 5 eV, but rises to 89 μm² per μm³ by 5 eV. The sphere's plasmon needs ε₁ near −3.5 and a small ε₂.", "From 0.3 eV, the lowest energy that is looked at, to 2.54 eV, ε₁ is negative for one polarisation and positive for another, and that is the widest of several such stretches. But to count as hyperbolic it has to be larger in size than ε₂ in both, and no such range is 0.05 eV wide. Within that stretch it comes nearest at 0.46 eV, where ε is −30 + 59i at 11° from a and 18 + 34i at 54° from c.", "The remaining notes are on the crystal's structure and ground state.", "The crystal's relaxation moved far from the starting structure."]}, "run_times": {"this_property": ["r²SCAN single point with independent-particle optics (6 atoms, 384 k-points, 96-point k-mesh for the optics, 99 bands, k·p interpolation between the k-points): 2.0 min on 4 vCPUs (Intel Xeon)."]}}